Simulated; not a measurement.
{"formula": "Na2CuRhCl6", "space_group": "R3", "property": "electric field gradients and quadrupole couplings", "method": {"name": "r²SCAN", "program": "dft", "known_error": "In our tests on 74 crystals, 83 quadrupole couplings of various elements lay typically 10% from the measured ones, and within 25% four times in five, though small ones can be far off."}, "notes": ["The gradients are for atoms at rest. Vzz is the tensor's principal value of largest size. A coupling is the size of eQVzz/h, for the isotope's tabulated quadrupole moment Q (Stone, IAEA, INDC(NDS)-0833, 2021). A site's number counts its element's sites in the structure's order.", "The remaining notes are on the crystal's structure and ground state.", "r²SCAN binds monovalent Cu in halides too weakly against divalent Cu and the metal, by 0.3 to 0.5 eV for each Cu atom in our tests against measurement. So it makes the real CuCl, CuBr and CuI unstable, and halides with less Cu too stable.", "r²SCAN puts Cu's and Ag's filled d levels too high, so such a compound's gap is typically 1 to 2 eV too narrow, and can close."], "structure": {"cell": {"a": 6.576, "c": 16.649}, "sites": [["Na", "3a", 0, 0, 0], ["Na", "3a", 0, 0, 0.4937], ["Cu", "3a", 0, 0, 0.2106], ["Rh", "3a", 0, 0, 0.7056], ["Cl", "9b", 0.0063, 0.4072, 0.4533], ["Cl", "9b", 0.0732, 0.7276, 0.2885]], "relaxed_in": "r²SCAN", "starting_structure": "a calculated one from the Alexandria database"}, "values": {"sites": {"Na1": {"Vzz_1e21_V_per_m2": 0.46, "asymmetry": 0.0, "isotope": "23Na", "quadrupole_coupling_size_MHz": 1.17, "highest_NQR_line_MHz": 0.584}, "Na2": {"Vzz_1e21_V_per_m2": 0.52, "asymmetry": 0.0, "isotope": "23Na", "quadrupole_coupling_size_MHz": 1.3, "highest_NQR_line_MHz": 0.652}, "Cu": {"Vzz_1e21_V_per_m2": -0.72, "asymmetry": 0.0, "Vzz_axis": "along c", "isotope": "63Cu", "quadrupole_coupling_size_MHz": 3.82, "highest_NQR_line_MHz": 1.91}, "Rh": {"Vzz_1e21_V_per_m2": -0.54, "asymmetry": 0.0}, "Cl1": {"Vzz_1e21_V_per_m2": 19.4, "asymmetry": 0.19, "isotope": "35Cl", "quadrupole_coupling_size_MHz": 38.3, "highest_NQR_line_MHz": 19.3}, "Cl2": {"Vzz_1e21_V_per_m2": 19.3, "asymmetry": 0.2, "isotope": "35Cl", "quadrupole_coupling_size_MHz": 38.2, "highest_NQR_line_MHz": 19.2}}}, "ground_state": {"method": "r²SCAN", "program": "dft", "energy_above_hull_meV_per_atom": 41, "magnetic_order": "none"}, "notes_on_the_results": {"notes": ["By Löwdin's projections, Cu's d orbitals hold 9.75 electrons, and dxy + dx²−y² − (dxz + dyz)/2 − dz² is −0.02, with z along the axis of Vzz. These counts move charge from anions to cations, so they compare only between sites with like neighbours, and to about 0.03 electron. A positive imbalance makes Vzz more positive, but uneven p orbitals, which aren't counted, often outweigh it."]}, "run_times": {"this_property": ["r²SCAN single point with electric field gradients (10 atoms, 6×6×6 k-mesh): 9 s on 4 vCPUs (AMD EPYC).", "r²SCAN single point (10 atoms, 6×6×6 k-mesh): 11 s on 4 vCPUs (AMD EPYC).", "Together these used 80 vCPU-seconds."]}}